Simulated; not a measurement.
{"material": "amorphous SiO₂/largely crystalline HfO₂ with an oxide layer of Ho", "family": "dipole layers between amorphous silica and largely crystalline hafnia", "design": {"dopant": "Ho", "codopant": null, "share": 50}, "added_cations_1e14_per_cm2": {"Ho": 7.26}, "method": "Learned potentials made this structure. NEP89 quenched the two films, and PET-MAD relaxed them, and then, with every mass set to 25 u, melted the middle of the stack at 5000 K, held it at 3200 K for 4.5 ps, cooled it to 1400 K in 9 ps and then to 100 K, and relaxed it. r²SCAN in our DFT code at 500 eV (PAW, Γ point, dipole correction) then relaxed it for up to 12 steps, towards 0.12 eV/Å. Atoms tagged 0 stayed where the potentials put them, and those tagged 2 moved as one body. The undoped stacks' and crystalline oxides' values were calculated beforehand in our DFT code, with the same PAW files. A threshold shift is the vacuum step of a blank, which is the same stack with a layer of HfO₂, less this stack's. The learned potential is poor for open 4f shells, so it melted Y in place of Ho, and only the DFT relaxation tells the two apart. There Ho is trivalent, with its 4f electrons held in the core, so their levels are left out of the gap.", "check_against_measurements": "This method missed its check: for six elements, differences between mean shifts were 0.32 V off, where 0.25 was allowed and predicting no change gives 0.44. That supports a large change's direction, and not its size. The other quantities are unchecked. No measured shift was compared for Ho.", "limits": "There is no silicon channel, gate metal or fixed charge, and the layer was put at the interface by hand. The potentials have no explicit long-range electrostatics. PET-MAD's energies favour large dipoles more than r²SCAN's do, so it probably exaggerates differences between layers. The slab's free faces can set its gap. The melt's height is fixed by an assumed volume for each oxide, which the added thickness mostly repeats.", "note": "This is one small glass. Its step scatters from glass to glass by 0.6 to 1.2 V, depending on the layer, so only the mean of many is a prediction. A state's shares are as our DFT code divides it among the atoms, and another division would give other shares.", "caution": "Some of these results are doubtful; see the notes after them.", "zero_of_the_shifts": "The blank only adds HfO₂ to HfO₂, which should shift nothing, yet its vacuum step lies 0.26 ± 0.05 V from that of the stack with no layer, for an unknown cause. So the zero of these shifts is unsure by about that much, and those from the blank were mostly more negative than the measured ones.", "threshold_shift_of_all_cells_V": {"mean": -0.288, "standard_error": 0.065, "cells": 128, "mean_from_the_stack_with_no_layer": -0.023}, "r2SCAN": {"vacuum_step_hafnia_less_silica_eV": -1.873, "slab_gap_eV": 3.786, "highest_filled_state_shares": {"O": 0.96, "Si": 0.03, "Hf": 0.01, "Ho": 0.01}, "lowest_empty_state_shares": {"O": 0.39, "Si": 0.0, "Hf": 0.59, "Ho": 0.01}, "threshold_shift_V": 0.048, "largest_force_left_eV_per_angstrom": 0.228, "dopants": {"Ho": {"effective_coordination_number": 5.02, "oxygen_bond_angstrom": 2.245, "share_of_its_oxygens_on_Si": 0.37, "share_of_its_oxygens_on_Hf": 0.63}}, "Si_O_Si_bridges": 43, "oxygens_on_one_Si": 10, "O_O_bonds": 0}, "structure_from_the_learned_potentials": {"cell_angstrom": [10.5, 10.5, 29.0], "elements": "O Si O O O O O O Si Si O O O Si O O O Si O O Si O O O Si Si O Si Si Si Si O O O O O O Si Si O Si O Si O O O O O Si Si O O O Si O O O Si O O Si O Si O O Si Si O O O O O Hf O O O Hf O O O O O O O O O Hf O Hf O O O O O O O Hf O O O O O Hf O Hf O O O Hf O Hf Hf Hf O O O Hf O Hf Hf O O O Hf Hf O Hf O Hf O O Hf O O O Hf O Hf Hf Hf O Hf O O O O O Ho O Ho O O O Ho O O Ho Ho Ho Ho O O Ho O", "tags": "11000011000111110101000110110001100010001001010111000100100101010110100021211122221122221212212211122111121222221212111121122122212211111212211111111111111111111111", "positions_angstrom": [[0.977, 4.214, 12.088], [0.904, 0.988, 9.234], [7.84, 9.416, 5.597], [8.157, 5.403, 7.386], [1.144, 0.239, 5.844], [3.814, 4.537, 5.584], [7.043, 9.148, 10.355], [6.491, 0.973, 9.736], [5.002, 1.686, 6.119], [2.759, 5.348, 6.547], [5.724, 2.92, 5.373], [8.315, 7.371, 14.906], [4.454, 9.696, 9.753], [3.118, 9.533, 10.697], [7.053, 4.492, 11.438], [8.654, 8.823, 12.619], [7.448, 3.324, 8.894], [8.435, 5.383, 11.204], [1.737, 1.59, 7.966], [3.507, 10.283, 12.079], [8.158, 5.497, 5.758], [0.932, 2.723, 5.646], [3.029, 6.828, 5.965], [9.194, 4.928, 9.848], [1.619, 9.141, 15.011], [9.995, 9.21, 8.649], [9.658, 8.647, 10.142], [0.734, 2.655, 11.788], [6.322, 9.556, 6.163], [4.019, 7.942, 6.581], [8.679, 4.283, 8.436], [5.28, 5.749, 9.931], [7.85, 6.886, 11.015], [1.177, 5.092, 6.446], [6.14, 9.698, 7.781], [0.122, 8.522, 5.601], [1.82, 0.021, 14.165], [4.744, 5.787, 8.443], [5.435, 4.437, 5.828], [9.903, 0.354, 8.699], [5.47, 4.502, 10.968], [5.652, 0.36, 5.502], [0.051, 3.935, 6.223], [0.084, 8.668, 14.626], [9.838, 3.474, 7.618], [5.157, 3.173, 10.093], [8.956, 8.503, 7.637], [1.852, 10.385, 10.021], [2.897, 0.782, 13.171], [6.135, 2.374, 9.042], [4.578, 7.365, 8.017], [5.369, 8.294, 5.749], [9.338, 4.465, 5.27], [8.316, 8.434, 11.045], [8.583, 6.984, 5.358], [2.973, 9.179, 6.49], [0.566, 2.194, 10.24], [1.333, 9.26, 6.447], [5.412, 1.902, 7.664], [8.342, 10.048, 14.959], [9.041, 8.372, 6.015], [7.397, 3.736, 14.431], [1.845, 1.586, 6.346], [4.164, 1.292, 14.017], [5.596, 4.886, 7.39], [8.997, 8.731, 14.248], [6.006, 9.959, 9.393], [3.397, 1.702, 5.936], [1.83, 9.646, 16.584], [3.217, 5.222, 8.129], [0.969, 8.95, 8.004], [6.674, 5.241, 5.129], [6.467, 7.802, 23.445], [3.9, 2.513, 20.273], [10.423, 6.063, 23.818], [9.031, 5.938, 20.223], [9.847, 0.74, 19.617], [1.566, 8.33, 19.108], [2.365, 9.56, 23.865], [5.17, 9.551, 23.814], [2.684, 4.304, 22.041], [10.464, 4.315, 21.855], [3.184, 6.102, 16.778], [6.619, 1.678, 16.22], [2.366, 6.054, 23.859], [7.939, 0.805, 22.054], [6.465, 0.802, 23.441], [7.611, 9.556, 23.871], [4.793, 4.301, 19.738], [10.47, 0.806, 21.858], [5.081, 7.145, 13.779], [10.415, 2.567, 23.809], [2.689, 0.804, 22.05], [8.992, 5.447, 12.707], [5.22, 7.796, 21.856], [7.942, 7.809, 22.06], [2.616, 4.017, 16.513], [9.798, 2.45, 15.286], [5.222, 9.823, 16.004], [5.213, 4.301, 21.848], [2.359, 2.558, 23.86], [4.286, 0.792, 18.105], [5.383, 1.023, 19.813], [6.486, 9.848, 19.336], [4.508, 1.27, 15.953], [10.472, 7.82, 21.865], [3.052, 4.422, 18.69], [7.936, 4.31, 22.048], [3.804, 6.053, 22.332], [7.606, 2.556, 23.86], [9.054, 6.059, 22.344], [1.216, 4.308, 23.438], [2.703, 6.575, 18.631], [5.219, 0.798, 21.853], [3.98, 6.255, 20.181], [5.168, 6.047, 23.81], [5.594, 7.969, 19.564], [6.334, 5.81, 15.818], [10.207, 7.554, 19.622], [7.982, 6.69, 16.846], [5.164, 2.554, 23.807], [6.602, 7.867, 17.621], [8.266, 4.788, 17.538], [1.222, 7.809, 23.448], [1.216, 0.808, 23.443], [6.436, 5.946, 19.784], [3.805, 9.555, 22.337], [7.611, 6.052, 23.869], [9.049, 2.56, 22.335], [9.399, 7.653, 17.828], [10.421, 9.567, 23.829], [3.8, 2.555, 22.33], [6.579, 2.685, 20.031], [1.708, 4.671, 14.942], [3.987, 9.702, 20.221], [7.763, 4.416, 19.493], [9.39, 2.713, 20.088], [6.462, 4.303, 23.436], [2.745, 9.904, 18.524], [9.058, 9.559, 22.349], [2.69, 7.807, 22.053], [6.524, 3.785, 16.293], [9.342, 9.414, 20.22], [5.957, 4.073, 18.198], [1.221, 0.752, 18.964], [9.849, 2.311, 12.633], [2.608, 1.939, 16.252], [10.378, 4.231, 13.957], [2.662, 7.99, 14.604], [8.294, 1.717, 14.116], [2.026, 1.894, 12.424], [0.962, 5.904, 19.382], [9.124, 0.646, 17.818], [4.634, 7.656, 15.862], [4.707, 4.906, 12.312], [0.898, 3.396, 17.6], [1.07, 3.8, 19.691], [6.707, 5.719, 13.594], [3.27, 6.681, 12.782], [7.219, 10.119, 17.035], [4.066, 8.159, 18.218], [2.854, 8.0, 11.13], [0.548, 1.419, 16.652], [4.602, 3.449, 15.976]]}, "structure_after_r2SCAN": {"cell_angstrom": [10.5, 10.5, 29.0], "elements": "O Si O O O O O O Si Si O O O Si O O O Si O O Si O O O Si Si O Si Si Si Si O O O O O O Si Si O Si O Si O O O O O Si Si O O O Si O O O Si O O Si O Si O O Si Si O O O O O Hf O O O Hf O O O O O O O O O Hf O Hf O O O O O O O Hf O O O O O Hf O Hf O O O Hf O Hf Hf Hf O O O Hf O Hf Hf O O O Hf Hf O Hf O Hf O O Hf O O O Hf O Hf Hf Hf O Hf O O O O O Ho O Ho O O O Ho O O Ho Ho Ho Ho O O Ho O", "tags": "11000011000111110101000110110001100010001001010111000100100101010110100021211122221122221212212211122111121222221212111121122122212211111212211111111111111111111111", "positions_angstrom": [[1.059, 4.469, 11.773], [0.872, 1.018, 9.206], [7.84, 9.416, 5.597], [8.157, 5.403, 7.386], [1.144, 0.239, 5.844], [3.814, 4.537, 5.584], [6.973, 9.166, 10.307], [6.455, 0.991, 9.748], [5.002, 1.686, 6.119], [2.759, 5.348, 6.547], [5.724, 2.92, 5.373], [8.26, 7.798, 14.76], [4.376, 9.745, 9.686], [3.068, 9.592, 10.682], [7.094, 4.551, 11.41], [8.631, 9.055, 12.477], [7.448, 3.324, 8.894], [8.445, 5.471, 11.165], [1.737, 1.59, 7.966], [3.502, 10.447, 11.989], [8.158, 5.497, 5.758], [0.932, 2.723, 5.646], [3.029, 6.828, 5.965], [9.187, 5.008, 9.812], [1.596, 9.536, 14.798], [9.995, 9.21, 8.649], [9.624, 8.62, 10.11], [0.765, 2.91, 11.532], [6.322, 9.556, 6.163], [4.019, 7.942, 6.581], [8.679, 4.283, 8.436], [5.319, 5.771, 9.909], [7.766, 6.958, 11.067], [1.177, 5.092, 6.446], [6.14, 9.698, 7.781], [0.122, 8.522, 5.601], [1.764, 0.42, 13.952], [4.744, 5.787, 8.443], [5.435, 4.437, 5.828], [9.903, 0.354, 8.699], [5.497, 4.554, 10.973], [5.652, 0.36, 5.502], [0.051, 3.935, 6.223], [0.075, 9.018, 14.439], [9.838, 3.474, 7.618], [5.175, 3.206, 10.122], [8.956, 8.503, 7.637], [1.77, 10.431, 10.043], [2.907, 1.069, 12.949], [6.12, 2.393, 9.046], [4.578, 7.365, 8.017], [5.369, 8.294, 5.749], [9.338, 4.465, 5.27], [8.262, 8.504, 10.984], [8.583, 6.984, 5.358], [2.973, 9.179, 6.49], [0.495, 2.321, 10.063], [1.333, 9.26, 6.447], [5.412, 1.902, 7.664], [8.384, 10.492, 14.685], [9.041, 8.372, 6.015], [7.287, 4.029, 14.192], [1.845, 1.586, 6.346], [4.172, 1.645, 13.749], [5.596, 4.886, 7.39], [8.99, 9.104, 14.076], [5.939, 9.989, 9.368], [3.397, 1.702, 5.936], [1.751, 10.131, 16.346], [3.217, 5.222, 8.129], [0.969, 8.95, 8.004], [6.674, 5.241, 5.129], [6.421, 8.355, 23.064], [3.931, 3.048, 19.896], [10.377, 6.616, 23.437], [8.983, 6.49, 19.856], [9.812, 1.307, 19.243], [1.493, 8.875, 18.85], [2.319, 10.112, 23.484], [5.124, 10.104, 23.433], [2.637, 4.857, 21.66], [10.418, 4.868, 21.474], [3.283, 6.556, 16.459], [6.644, 2.066, 16.062], [2.32, 6.607, 23.478], [7.893, 1.358, 21.673], [6.419, 1.355, 23.06], [7.565, 10.109, 23.49], [4.658, 4.882, 19.376], [10.424, 1.359, 21.477], [5.023, 7.39, 13.584], [10.369, 3.12, 23.428], [2.643, 1.357, 21.669], [9.07, 5.613, 12.632], [5.174, 8.349, 21.475], [7.896, 8.362, 21.679], [2.702, 4.502, 16.121], [9.825, 2.902, 14.973], [5.286, 10.273, 15.708], [5.167, 4.854, 21.467], [2.313, 3.111, 23.479], [4.204, 1.292, 17.768], [5.382, 1.562, 19.438], [6.438, 10.349, 18.95], [4.548, 1.698, 15.676], [10.426, 8.373, 21.484], [2.91, 4.952, 18.353], [7.89, 4.863, 21.667], [3.758, 6.606, 21.95], [7.56, 3.109, 23.479], [9.008, 6.612, 21.963], [1.17, 4.861, 23.057], [2.605, 7.126, 18.217], [5.173, 1.351, 21.472], [3.856, 6.836, 19.788], [5.122, 6.6, 23.429], [5.471, 8.521, 19.192], [6.358, 6.175, 15.587], [10.105, 8.139, 19.235], [7.881, 7.106, 16.645], [5.118, 3.107, 23.426], [6.446, 8.299, 17.3], [8.237, 5.195, 17.312], [1.175, 8.362, 23.067], [1.17, 1.361, 23.062], [6.335, 6.456, 19.427], [3.759, 10.108, 21.956], [7.565, 6.605, 23.488], [9.003, 3.112, 21.954], [9.179, 8.356, 17.51], [10.375, 10.12, 23.448], [3.754, 3.108, 21.949], [6.678, 3.09, 19.753], [2.016, 5.258, 14.418], [3.972, 10.201, 19.863], [7.664, 4.882, 19.251], [9.37, 3.287, 19.692], [6.415, 4.856, 23.055], [2.675, 10.438, 18.226], [9.012, 10.112, 21.968], [2.644, 8.36, 21.672], [6.581, 4.153, 16.07], [9.287, 9.995, 19.857], [5.88, 4.474, 17.957], [1.182, 1.365, 18.6], [9.889, 2.654, 12.407], [2.613, 2.435, 15.869], [10.592, 4.535, 13.684], [2.667, 8.404, 14.451], [8.314, 2.14, 13.826], [2.07, 2.163, 12.142], [0.76, 6.485, 18.662], [9.138, 1.161, 17.445], [4.675, 8.129, 15.574], [4.764, 5.041, 12.306], [0.884, 3.966, 17.046], [0.837, 4.436, 19.115], [6.661, 6.031, 13.393], [3.18, 6.734, 12.805], [7.282, 10.512, 16.735], [3.938, 8.72, 17.828], [2.79, 8.088, 11.16], [0.587, 1.873, 16.301], [4.654, 3.866, 15.707]]}, "notes_on_the_results": {"known_limit": "Where our DFT code holds a lanthanide's 4f shell in the core, it uses pslibrary's PAW files with an added f projector. That projector was set by agreement with VASP, so a repeat in VASP isn't wholly independent. "}, "run_times": ["melt and quench of 2 cells with the learned potential PET-MAD, 64 runs (164 atoms): 2,412 to 5,199 s each on 4 vCPUs (AMD EPYC, Intel Xeon).", "r²SCAN relaxation in our DFT code, 128 runs (164 atoms): 117 to 1,041 s each on 16 vCPUs (AMD EPYC, Intel Xeon).", "HSE06 single point in our DFT code, 4 runs (164 atoms): 493 to 879 s each on 16 vCPUs (AMD EPYC, Intel Xeon)."]}